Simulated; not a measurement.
{"fragment": "HCO", "formula": "CHO", "face": "CoSi(100)", "about": "Part of a network of reactions for the thermal atomic layer deposition of CoSi on itself. The slab was cut from the crystal at rev-vdW-DF2's lattice (a = 4.419 Å), and is 7.5 Å thick, with its lowest 50% of atoms held and Co and Si outermost. In rev-vdW-DF2 it had the lowest surface energy, by only 1 to 3%, of 29 endings of 6 low-index faces that aren't polar, each in its smallest cell, at chemical potentials midway between those of the film's equilibria with its two neighbouring solids. In rev-vdW-DF2's tests of this slab with Cl, CO and an adatom, a finer k-mesh than the energies' moved an energy of adsorption by up to 0.008 eV (0.5%), a wider cell (where the site was the same) by 0.005 eV (0.3%), and more held layers by 0.01 eV (0.7%), where the percentages are of those energies' mean size. The clean slab has no moment in rev-vdW-DF2, but r²SCAN+rVV10 has a magnetic state that is 20 meV an atom lower, which isn't used.", "method": "Plane-wave PAW DFT. rev-vdW-DF2 made the structures and vibrations, from starts that learned potentials proposed, and r²SCAN+rVV10, optB88-vdW and RPBE are single points on those structures. optB88-vdW is close kin to rev-vdW-DF2, so their agreement shows little, and RPBE has no dispersion, so it binds large fragments too weakly. A star marks what is adsorbed. Each fragment is alone in its cell on a clean face, where a film that grows is crowded and rough. Energies are electronic, with no zero-point energy unless they say so. The slab is Co48Si48, with its lowest 48 atoms held, in a cell of 1.17 nm² by 22.5 Å, with a dipole correction. Its k-mesh is 2×2 shifted for structures and 3×3 for energies, which are extrapolated from a Gaussian smearing of 0.2 eV. Each energy had a search for lower electronic states. rev-vdW-DF2's also tested for a magnet, and the other methods have spin only where it found one. Free molecules and solids were relaxed in rev-vdW-DF2 too, in cells and meshes of their own, and each method has one cutoff for them and the slab. Atoms count as bonded within 1.22 times the sum of their covalent radii plus 0.1 Å, and hollows of different stacking aren't told apart. Wavenumbers are with the slab held still, so by the reduced mass the stretch of a bond to one of its atoms is too low, by up to about half where that atom is much the lighter.", "search": "The learned potential PET-MAD relaxed 40 starts, which were made by docking it at random sites. It then tried 16 changes to the lowest. Another learned potential relaxed 96 more starts. DFT relaxed 5 of the proposed structures.", "known_errors": ["Against 9 binding energies of H, O and small molecules on Ru, Rh and Ir, derived from measurements, the mean absolute error was 0.33 eV (29% of the mean size) in rev-vdW-DF2, 0.49 (43%) in r²SCAN+rVV10, 0.33 (29%) in optB88-vdW and 0.29 (25%) in RPBE. In rev-vdW-DF2, all of them were too strong. RPBE's error is mostly that of NH₃ and two alkanes, which it binds too weakly or not at all. In rev-vdW-DF2, 7 differences between them of over 0.2 eV (0.61 on average) were 25% off, and 100% had the right sign. So rev-vdW-DF2 missed our pass mark (0.2 eV and 25%, with differences under 50% off and 85% right in sign). Trends between faces are barely tested. No measured case had a halogen, a precursor or a large ligand, or was on Mo or a compound.", "A random 75 early fragments were searched again, about three times as hard and from another seed. In rev-vdW-DF2 that found a state over 0.1 eV lower (3% of a mean formation energy) in 6 of them, by at most 0.8 eV. The larger ones among them had had about 50 to 65 starts on PET-MAD, where later ones have 112."], "first_starts_that_became_something_else_on_PET-MAD": {"CO* + H*": 5}, "formation_energy_eV": {"reaction": "CH4(g) + H2O(g) → HCO* + 2.5 H2(g)", "rev-vdW-DF2": 1.23, "r²SCAN+rVV10": 1.34, "optB88-vdW": 1.16, "RPBE": 1.78, "range": "0.62 eV, 45% of their mean size (0.18 eV without RPBE)", "signs": "agree"}, "in_rev-vdW-DF2": {"bonded": "C to 1 Co and 1 Si; O to 1 Si", "bonds_to_the_slab_Å": {"C1–Co(s)": [1.81], "C1–Si(s)": [2.37], "O3–Si(s)": [1.81]}, "own_bonds_Å": {"C1–H2": 1.11, "C1–O3": 1.31}, "bader_charge_e": -0.75, "bader_charges_e": {"C1": 0.46, "H2": 0.06, "O3": -1.27}, "work_function_eV": {"clean": 4.79, "with_it": 4.75}, "d_band_centre_of_the_bonded_atoms_when_clean_eV": -1.05, "largest_move_of_a_slab_atom_Å": 0.16, "poses_and_their_eV_above_it_on_the_structures_mesh": [["C to 1 Co and 1 Si; O to 1 Si", 0.0], ["C to 1 Co and 1 Si; O to 1 Si", 0.15], ["C to 1 Co and 1 Si; O to 1 Co", 0.34], ["C to 2 Co and 1 Si; O to 1 Co and 1 Si", 0.44]], "structure_Å": "C1 0.00 0.00 1.70; H2 0.45 -0.29 2.67; O3 -1.18 0.55 1.85; Si(s) -1.51 0.88 0.10; Co(s) 0.73 -0.24 0.05"}, "doubts": ["Some of these results are doubtful; see the notes after them."], "notes_on_the_results": {"doubts": ["In DFT 1 of its 5 starts didn't stay whole, and the lowest of those became CO* + H*, so this minimum may be a high and short-lived one, whose energy is no guide to how strongly the face binds it."]}, "run_times": ["a search for a fragment's poses with the learned potential PET-MAD (99 atoms): 249 s on 16 vCPUs (AMD EPYC).", "relaxations with a learned potential, and not DFT (99 atoms): 12 s on one shared H100.", "rev-vdW-DF2 relaxation of a slab, 6 runs (96 to 99 atoms): 26 to 412 s each on 16 vCPUs (AMD EPYC).", "rev-vdW-DF2 single point on a slab, with a search for lower electronic states, 3 runs (96 to 99 atoms): 20 to 670 s each on 16 vCPUs (AMD EPYC).", "r²SCAN+rVV10 single point on a slab, with a search for lower electronic states, 2 runs (96 to 99 atoms): 140 to 250 s each on 16 vCPUs (AMD EPYC).", "optB88-vdW single point on a slab, with a search for lower electronic states, 2 runs (96 to 99 atoms): 38 to 61 s each on 16 vCPUs (AMD EPYC).", "RPBE single point on a slab, with a search for lower electronic states, 2 runs (96 to 99 atoms): 33 to 47 s each on 16 vCPUs (AMD EPYC).", "rev-vdW-DF2 force constants of an adsorbate by finite differences in the DFT code (99 atoms): 364 s on 16 vCPUs (AMD EPYC)."]}